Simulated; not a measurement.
{"formula": "SrAu2O4", "space_group": "I4_1/a", "property": "point defect", "of": {"defect": "interstitial H"}, "method": {"name": "HSE06 supercell at one k-point, with the atoms held where r²SCAN left them after a search in PBEsol, and corrected for its size", "program": "VASP 6.6.1, with our DFT code for the band gap and the permittivities, and pydefect 0.10.1 for the correction", "known_error": "This sort of defect wasn't checked systematically, but donors' levels deeper than 0.1 eV were 0.3 eV from measured ones on average, and anion vacancies' 0.5 eV."}, "notes": ["Charges from +1 to −1 were calculated, in a supercell of 70 atoms whose images lie 10.2 Å apart. There, at one mean-value k-point, away from Γ, VASP relaxed twelve defect structures with PBEsol, and then, with r²SCAN, the best at each charge that the defect held. A relaxation stops, often at its first step in the second functional, once it is predicted to gain under 4 meV more in the first or 8 meV in the second, and that gain is counted. One that runs out of steps may have up to 50 meV left. The size correction (after Kumagai and Oba) uses a static permittivity of 8.9 to 10.8 by axis.", "Only its likeliest places were calculated, so a lower one may have been missed. Only the nearest neighbours are listed, so longer bonds may be left out.", "The remaining notes are on the crystal's structure and ground state.", "In our tests on compounds of Rh, Ir, Pd, Pt or Au with oxygen or a halogen, the gap in r²SCAN was typically 30 to 50% narrower than HSE06's, which may itself be too wide.", "With spin–orbit coupling a gap in r²SCAN is usually too narrow, so it needn't be nearer the real one than the gap without."], "caution": "Some of these results are doubtful; see the notes after them.", "structure": {"origin_choice": 2, "cell": {"a": 6.213, "c": 10.188}, "sites": [["Sr", "4a", 0, 0.25, 0.125], ["Au", "8d", 0, 0, 0.5], ["O", "16f", 0.151, 0.4692, 0.3268]], "relaxed_in": "r²SCAN", "starting_structure": "a measured one from the Crystallography Open Database"}, "values": {"host_band_gap_eV": 3.25, "stable_charges": [1, -1], "transition_levels": [{"charges": "+1/-1", "above_valence_band_eV": 2.42, "below_conduction_band_eV": 0.83}]}, "ground_state": {"method": "r²SCAN", "program": "our DFT code", "energy_above_hull_meV_per_atom": 0, "magnetic_order": "none"}, "notes_on_the_results": {"notes": ["VASP then ran HSE06 on three of the defect's structures and on the perfect cell, with the atoms held. Those are the states that were stable in r²SCAN or might become so, and the hybrid hasn't tested any other charge. The valence-band top is the perfect cell's highest level, moved by r²SCAN's step from its k-point to the true top, and the gap of 3.3 eV is HSE06's by our DFT code. These values leave out spin–orbit coupling, which narrows the ground state's gap by 0.11 eV.", "As the Fermi level rises through the gap, the defect's charge goes from +1 to −1. (+1/−1) lies 2.42 eV above the valence-band top and 0.83 eV below the conduction-band bottom. It takes more than one electron at once (negative U), and there the charge 0 lies 0.16 eV higher.", "Counting from the valence-band top, the study from r²SCAN's energies, in the same gap, has (+1/0) at 2.40 eV; (0/−1) at 2.44 eV.", "At a charge of +1, it has 1 O at 0.99 Å. At a charge of −1, it has 1 O at 1.04 Å.", "At a charge of 0, HSE06 leaves a force of 0.9 eV/Å, net of any in the perfect cell, on an atom of a localised state that misses being stable by 0.16 eV, so that state might gain up to some tenths of an eV by relaxing.", "HSE06 often makes so wide a gap too narrow, by a few tenths of an eV or, in the widest, by over 2 eV, so levels may lie further from one edge or both than is given, and one just inside the true gap may be missed."]}, "run_times": {"this_property": ["Our DFT code, r²SCAN single point (14 atoms, 4×4×4 k-mesh): 8 s on 4 vCPUs (AMD EPYC).", "Our DFT code, HSE06 single point with band energies (14 atoms, 4×4×4 k-mesh, bands at 2 k-points): 44 s on 16 vCPUs (AMD EPYC).", "Our DFT code, r²SCAN single point with band energies (14 atoms, 5×5×5 k-mesh, bands at 4 k-points): 10 s on 4 vCPUs (AMD EPYC).", "Our DFT code, r²SCAN DFPT Γ-point phonons, permittivity and Born charges with their ground state (14 atoms, 75 k-points, further k-points of its own for the field's response): 20 s on 16 vCPUs (AMD EPYC).", "pydefect, finite-size charge corrections, 14 runs: 2 to 3 s each on 4 vCPUs (AMD EPYC), summing to 29 s.", "Its runs, timed or not, include those on the perfect crystal, and the semilocal search for the defect's structures."]}}